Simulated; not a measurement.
{"material": "amorphous Ta₈₅Si₁₅ oxide", "family": "optical oxide films and glasses", "design": {"base": "Ta", "second": "Si", "second_percent": 15, "third": null, "third_percent": 0, "fourth": null, "fourth_percent": 0}, "nominal_atomic_percent": {"O": 70.8, "Si": 4.38, "Ta": 24.82}, "method": "One cell of this glass, which learned potentials quenched from the melt and DFT then relaxed. One cell's values scatter about the glass's. Springs kept the hot anions from pairing. So fast a quench leaves more disorder than a real glass has, and the composition may really crystallise or unmix. VASP then calculated the cells in r²SCAN+rVV10 at one k-point, without spin. A cell counts as relaxed if no force is over 0.15 eV/Å. A learned potential proposes how the ions follow a strain or a field, and directions in which it slides are pinned. That can leave one cell's modulus a fifth too high. The moduli are Voigt's averages, an upper bound. Neighbours are counted within 1.32 times the cation's usual distance to its three nearest anions, and their means are over the cations. The mean bond length averages each kind of bond's median. The formation energy is from the elements' crystals and molecules, whose runs had their own cutoff and k-meshes, with no correction. The electrons' responses are plain r²SCAN's. The spectrum is of independent electrons on a finer mesh, with the empty bands raised by HSE06's shift. Tauc's line is fitted where α is 30,000 to 200,000 per cm, and no gap is given where it ends well below the cells' lowest transitions. The index is at 633 nm, from ε∞ in a finite field, with that spectrum's dispersion.", "check_against_measurements": {"summary": "Against measurements on dense films and bulk glasses of oxides and oxynitrides, this method's mean error, and its root-mean-square error in a change, were: density 1% low and 5% (45 cases); Young's modulus 18% low and 21% (29 cases); index 1% high and 3% (34 cases); dielectric constant κ 3% low and 37% (76 cases); Tauc gap 13% low and 23% (31 cases, and 1 with no value). Over amorphous materials of all sorts, they were 1% high and 2% for 50 bond lengths, and 1% high and 13% for 53 coordination numbers. No formation energy or thermal conductivity was compared.", "properties": {"density": {"bar": "met", "least_change_taken_as_resolved": "12%"}, "Young's modulus": {"bar": "missed, with an error in a change of 21% (23% among films), against a bar of 11% and 64% for predicting no change", "least_change_taken_as_resolved": "26%"}, "refractive index": {"bar": "missed, with an error in a change of 4.1% among films, against a bar of 3.5% and 19% for predicting no change", "least_change_taken_as_resolved": "7%"}, "dielectric constant κ": {"bar": "missed, with an error in a change of 37% (45% among films), against a bar of 15% and 90% for predicting no change", "least_change_taken_as_resolved": "57%"}, "Tauc gap": {"bar": "missed, with an error in a change of 23%, against a bar of 9% and 39% for predicting no change", "least_change_taken_as_resolved": "26%"}, "mean bond length": {"bar": "missed, with an error in a change of 2.7% among films, against a bar of 2% and 22% for predicting no change", "least_change_taken_as_resolved": "4%"}, "mean coordination number": {"bar": "missed, with an error in a change of 13% (15% among films), against a bar of 10% and 69% for predicting no change", "least_change_taken_as_resolved": "17%"}}}, "atoms_in_the_cell": {"O": 68, "Si": 4, "Ta": 24}, "density_g_per_cm3": 6.999, "youngs_modulus_gpa": 97.852, "mean_coordination": 5.536, "mean_bond_length_angstrom": 1.935, "formation_energy_ev_per_atom": -3.016, "static_dielectric_constant": 18.271, "refractive_index": 2.059, "tauc_gap_ev": 4.72, "bulk_modulus_gpa": 80.612, "shear_modulus_gpa": 37.703, "electronic_dielectric_constant": 4.074, "hse06_gap_between_levels_at_gamma_ev": 4.629, "failures": [], "structure_from_the_learned_potential": {"cubic_cell_side_angstrom": 10.985, "positions_angstrom": {"O": [[4.217, 3.932, 8.763], [1.074, 3.503, 8.341], [6.716, 0.674, 3.099], [4.91, 10.194, 3.843], [6.391, 3.61, 10.148], [6.638, 0.157, 5.65], [6.552, 5.386, 8.085], [2.616, 2.533, 10.559], [0.378, 0.514, 10.938], [8.178, 7.856, 7.137], [0.442, 3.373, 2.748], [4.39, 3.849, 5.311], [4.022, 5.85, 3.196], [0.019, 3.232, 10.862], [10.257, 1.776, 8.709], [10.232, 3.895, 5.171], [8.95, 0.175, 6.987], [3.331, 6.888, 0.29], [0.206, 1.445, 6.111], [8.045, 2.75, 4.276], [10.68, 5.295, 7.363], [6.121, 10.574, 0.382], [5.307, 2.044, 1.004], [8.435, 6.849, 9.523], [10.636, 7.684, 10.799], [3.136, 5.257, 6.904], [3.489, 10.723, 1.628], [8.744, 10.382, 4.044], [2.179, 2.763, 4.823], [8.603, 2.841, 6.908], [6.669, 9.075, 9.031], [0.195, 9.481, 6.529], [1.547, 5.934, 9.704], [2.359, 9.974, 5.475], [10.092, 9.739, 9.003], [4.53, 10.092, 7.584], [6.035, 2.796, 6.99], [1.428, 0.522, 8.467], [7.914, 7.998, 4.411], [10.455, 9.57, 1.83], [8.982, 4.232, 9.285], [10.417, 1.175, 3.554], [4.1, 9.336, 10.234], [9.053, 7.245, 2.175], [8.966, 2.733, 1.775], [8.522, 0.337, 1.318], [1.612, 9.11, 10.745], [1.708, 6.324, 4.848], [1.434, 7.323, 7.271], [9.015, 4.941, 3.157], [5.926, 8.699, 5.587], [4.028, 1.057, 5.744], [10.936, 8.209, 4.312], [1.902, 8.034, 1.923], [0.453, 5.621, 1.398], [4.818, 8.124, 1.844], [7.32, 9.23, 2.308], [4.58, 1.203, 9.638], [4.163, 2.004, 3.367], [5.381, 6.115, 5.961], [4.285, 4.457, 0.759], [6.85, 0.638, 8.583], [6.602, 5.952, 2.435], [7.96, 5.363, 5.452], [8.531, 9.293, 10.881], [3.49, 7.928, 5.385], [6.149, 6.258, 10.905], [8.588, 5.135, 0.716]], "Si": [[8.158, 5.9, 2.104], [3.756, 2.401, 4.882], [7.554, 10.087, 0.925], [8.711, 4.2, 4.595]], "Ta": [[8.615, 1.351, 2.933], [1.484, 5.466, 7.941], [0.361, 2.516, 4.502], [3.543, 6.034, 4.97], [4.515, 3.007, 10.48], [7.348, 5.187, 9.888], [6.831, 9.805, 4.194], [3.366, 8.918, 0.982], [7.379, 1.29, 6.986], [4.862, 6.17, 1.375], [5.134, 4.387, 7.211], [1.055, 1.875, 9.768], [10.8, 9.667, 10.892], [9.98, 3.542, 7.95], [4.198, 10.096, 5.736], [10.346, 4.019, 1.357], [1.429, 8.212, 5.625], [9.549, 8.73, 3.215], [5.272, 10.491, 9.349], [7.115, 7.054, 5.87], [8.412, 8.558, 8.977], [1.266, 6.948, 0.408], [10.812, 0.084, 7.396], [4.963, 0.766, 2.236]]}}, "structure_relaxed_by_dft": {"cubic_cell_side_angstrom": 10.956, "positions_angstrom": {"O": [[4.185, 3.973, 8.758], [1.09, 3.506, 8.27], [6.72, 0.649, 3.103], [4.9, 10.156, 3.822], [6.392, 3.595, 10.07], [6.608, 0.131, 5.654], [6.554, 5.418, 8.023], [2.616, 2.536, 10.52], [0.367, 0.558, 10.924], [8.169, 7.857, 7.117], [0.434, 3.403, 2.764], [4.38, 3.834, 5.299], [3.987, 5.822, 3.164], [0.04, 3.272, 10.817], [10.231, 1.807, 8.666], [10.206, 3.88, 5.222], [8.901, 0.163, 6.999], [3.325, 6.88, 0.296], [0.175, 1.453, 6.102], [8.048, 2.724, 4.258], [10.664, 5.346, 7.348], [6.07, 10.526, 0.43], [5.344, 2.053, 0.985], [8.42, 6.844, 9.5], [10.599, 7.701, 10.721], [3.152, 5.26, 6.888], [3.464, 10.716, 1.638], [8.735, 10.354, 4.049], [2.191, 2.723, 4.796], [8.538, 2.809, 6.872], [6.636, 9.027, 9.021], [0.173, 9.448, 6.508], [1.54, 5.906, 9.71], [2.32, 9.948, 5.412], [10.072, 9.758, 8.987], [4.489, 10.041, 7.556], [5.983, 2.77, 7.002], [1.427, 0.519, 8.442], [7.897, 7.972, 4.43], [10.438, 9.555, 1.847], [8.989, 4.234, 9.187], [10.432, 1.159, 3.517], [4.061, 9.289, 10.214], [9.015, 7.217, 2.157], [8.965, 2.712, 1.75], [8.501, 0.334, 1.294], [1.603, 9.11, 10.772], [1.658, 6.262, 4.886], [1.486, 7.346, 7.296], [8.998, 4.914, 3.144], [5.89, 8.659, 5.583], [4.03, 1.032, 5.711], [10.891, 8.152, 4.303], [1.915, 8.008, 1.967], [0.406, 5.667, 1.414], [4.842, 8.104, 1.857], [7.342, 9.184, 2.318], [4.559, 1.186, 9.606], [4.21, 2.007, 3.341], [5.351, 6.087, 5.91], [4.283, 4.435, 0.75], [6.824, 0.614, 8.613], [6.575, 5.907, 2.444], [7.93, 5.33, 5.442], [8.506, 9.272, 10.848], [3.46, 7.894, 5.337], [6.144, 6.221, 10.867], [8.556, 5.105, 0.698]], "Si": [[8.127, 5.871, 2.096], [3.775, 2.38, 4.849], [7.527, 10.048, 0.933], [8.701, 4.183, 4.59]], "Ta": [[8.617, 1.329, 2.921], [1.496, 5.474, 7.934], [0.375, 2.501, 4.488], [3.505, 5.989, 4.943], [4.518, 2.996, 10.437], [7.367, 5.173, 9.845], [6.817, 9.771, 4.202], [3.364, 8.896, 1.022], [7.323, 1.275, 7.003], [4.853, 6.149, 1.37], [5.115, 4.395, 7.195], [1.047, 1.899, 9.727], [10.759, 9.686, 10.891], [9.973, 3.55, 7.821], [4.163, 10.039, 5.699], [10.317, 4.033, 1.352], [1.407, 8.183, 5.62], [9.509, 8.696, 3.211], [5.23, 10.43, 9.314], [7.079, 7.019, 5.884], [8.401, 8.557, 8.946], [1.251, 6.964, 0.407], [10.77, 0.081, 7.394], [4.983, 0.75, 2.195]]}}, "run_times": ["melt and quench on the learned potential PET-MAD-S 1.6 (with VASP's single points, to correct its pressure), 4 runs (96 to 103 atoms): 3,853 to 10,760 s each on 4 vCPUs (AMD EPYC, Intel Xeon).", "r²SCAN+rVV10 relaxation in VASP, 6 runs (96 to 103 atoms): 475 to 3,033 s each on 16 vCPUs (AMD EPYC, Intel Xeon).", "r²SCAN response to a field in VASP, 4 runs (96 to 103 atoms): 1,124 to 2,516 s each on 16 vCPUs (AMD EPYC).", "r²SCAN+rVV10 force constants in VASP, 4 runs (96 to 103 atoms): 420 to 982 s each on 16 vCPUs (AMD EPYC, Intel Xeon).", "r²SCAN+rVV10 elastic constants in VASP, 6 runs (96 to 103 atoms): 878 to 1,372 s each on 16 vCPUs (AMD EPYC, Intel Xeon).", "HSE06 levels in VASP, 4 runs (96 to 103 atoms): 167 to 208 s each on 16 vCPUs (AMD EPYC, Intel Xeon).", "r²SCAN optical spectrum in VASP, 4 runs (96 to 103 atoms): 701 to 1,066 s each on 16 vCPUs (AMD EPYC).", "melt and quench on the learned potential PET-MAD-S 1.6, 2 runs (99 atoms): 7,915 to 9,658 s each on 4 vCPUs (AMD EPYC)."]}